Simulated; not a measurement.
{"formula": "KNaPtH6", "space_group": "P312", "property": "spin–orbit splittings at the band edges", "method": {"name": "r²SCAN with spin–orbit coupling", "program": "dft", "known_error": "In our tests on 11 semiconductors with no atom heavier than tellurium, r²SCAN's split-off energies were typically 5% under the measured ones (in Carrier and Wei, arXiv:cond-mat/0403409), while its gaps are usually too narrow, and its spin splittings have had only one test against measurement (Sakano et al., arXiv:1205.3005)."}, "notes": ["The bands, and so the gap, were made self-consistent with spin–orbit coupling, with no atom moved.", "Coordinates of k are in the reciprocal axes of the conventional cell.", "The remaining notes are on the crystal's structure and ground state.", "The gap in r²SCAN is typically 20 to 30% too narrow, by our tests.", "With spin–orbit coupling a gap in r²SCAN is usually too narrow, so it needn't be nearer the real one than the gap without."], "structure": {"cell": {"a": 5.329, "c": 5.294}, "sites": [["K", "1a", 0, 0, 0], ["Na", "1d", "1/3", "2/3", 0.5], ["Pt", "1f", "2/3", "1/3", 0.5], ["H", "6l", 0.4212, 0.0889, 0.6852]], "relaxed_in": "r²SCAN", "starting_structure": "a calculated one from the Alexandria database"}, "values": {"r²SCAN_gap_without_the_coupling_eV": 4.31, "r²SCAN_gap_with_the_coupling_eV": 4.12, "valence_top_at": "near k = (0, 0, 0.4)", "conduction_bottom_at": "near k = (0.49, 0.01, 0.5)", "valence_spin_splitting_meV": 87, "valence_spin_splitting_coefficient_α_eV_Å": 0.38, "conduction_spin_splitting_meV": 2, "conduction_spin_splitting_coefficient_α_eV_Å": 0.07}, "ground_state": {"method": "r²SCAN", "program": "dft", "energy_above_hull_meV_per_atom": 77, "magnetic_order": "none"}, "notes_on_the_results": {"notes": ["Without the coupling, neither edge is a threefold level that lies clear of the other bands, so no split-off energy is given.", "Spins at the valence edge: the band's two branches lie 87 meV apart. The edge lies 0.124 Å⁻¹ from A, where time reversal makes them meet, and 25 meV higher than the band there. Near A they part by 2αk, with a linear coefficient α of 0.38 eV Å along [0 0 1] and next to nothing across it. The spins keep mostly to one axis, along [0 0 1]. Their component along it makes up 100% of their squared length, with each direction of k weighted by its splitting squared. Rashba's pattern makes up 0% of the spins' squared length, with the same weights.", "Spins at the conduction edge: the band's two branches lie 1.7 meV apart. The edge lies 0.014 Å⁻¹ from L, where time reversal makes them meet, and under 1 meV lower than the band there. Near L they part by 2αk, with a linear coefficient α of 0.07 eV Å along [0 3 −1], 0.05 along [2 1 0], and next to nothing at right angles to both. The spins mix Rashba's pattern with Dresselhaus's. Their component along any one axis makes up at most 59% of their squared length, with each direction of k weighted by its splitting squared. The points that are equivalent to it, or nearly, have other axes, and over them all the share is 50%. Rashba's pattern makes up 23% of the spins' squared length, with the same weights."]}, "run_times": {"this_property": ["r²SCAN+SOC single point with band energies (9 atoms, 81 k-points, with a search for the band edges over many further k-points): 6 s on 16 vCPUs (AMD EPYC)."]}}